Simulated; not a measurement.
{"material": "amorphous Hf₀.₆Ta₀.₄O₂.₂ on GaN", "family": "amorphous insulators on GaN and silicon carbide", "design": {"channel": "GaN", "host": "Hf", "guest": "Ta", "share": 0.4, "nitrogen": 0}, "what": "one periodic stack of amorphous Hf₀.₆Ta₀.₄O₂.₂ and GaN(0001), with two interfaces", "formula": "Ga120Hf18Ta12H18N120O75", "method": "Quenched from the melt with the learned potential PET-MAD, and partly relaxed in r²SCAN with the channel's inner planes held. The barriers use this stack's line-up, HSE06 edges for the channel, and dielectric-dependent PBE0 edges for the vibrating glass. The channel is two mirrored halves, whose backs are capped with hydrogen and face each other across a gap.", "check_against_measurements": {"summary": "Barriers for holes were compared with 18 photoemission values from three groups, mostly of simple oxides on GaN. A change of insulator within one group's values was 0.63 eV off, against 1.03 eV for predicting no change, but among the metal oxides alone it was hardly better than predicting no change. Barriers for electrons failed the same check (1.6 eV off, no better than no change), and oxynitrides, the interface's own dipole and the other properties are unchecked.", "properties": {"barrier for holes": {"bar": "missed, with an error in a change of 0.63 eV, where 0.5 was allowed and predicting no change gives 1.03", "least_change_taken_as_resolved": "0.65 eV"}}, "failed": {"barrier for electrons": "an error in a change of 1.63 eV, against a bar of 0.50 and 1.60 for predicting no change"}}, "known_limit": "Against 12 measured cases on GaN and SiC, ten of this method's conduction edges were within about 0.8 eV, as often high as low. MgO's was about 3 eV too low, and that of an oxide of Al and Ti 1.5 eV too high. So a change in the barrier for electrons between insulators was no better than predicting none.", "caveats": ["By our own rule, a cell is partly crystallised if its cations' strongest Bragg peak is over half a perfect crystal's. Glassy ones have 0.15 to 0.4 of it, and some lie between.", "The hybrid's gaps of these glasses can miss those of real films by about 2 eV either way. Silica's is 9.9 eV against a measured 8.9 (Afanas'ev and Stesmans, 2000), and MgO's barriers on GaN are 2.3 eV for holes and 0.1 for electrons, against a measured 1.2 and 2.8 (Supardan and colleagues, 2019)."], "against_photoemission": "This very pair wasn't compared. In the check's HfO₂ on GaN, the barrier for holes is 0.31 eV above the median of 2 series of measurements (whose values span 1.3 eV). This design may miss by another amount.", "quench_ps": 13.8, "partly_crystallised": false, "strongest_bragg_peak_of_the_cations": 0.497, "barriers_ev": {"electrons": 1.176, "holes": 1.58}, "r2scan_gap_at_one_k_point_ev": 2.095, "largest_force_left_ev_angstrom": 0.065, "structure_from_learned_potential": {"lattice_angstrom": [[9.567, 5.524, 0.0], [-9.567, 5.524, 0.0], [0.0, 0.0, 44.117]], "sites_fractional": [["Ga", 0.0013, 0.4973, 0.6357], ["Ga", 0.16, 0.827, 0.6345], ["Ga", 0.9943, 0.9927, 0.6351], ["Ga", 0.166, 0.3317, 0.6361], ["Ga", 0.334, 0.6631, 0.6329], ["Ga", 0.3391, 0.1662, 0.6391], ["Ga", 0.4988, 0.4978, 0.6323], ["Ga", 0.6626, 0.828, 0.6356], ["Ga", 0.4952, 0.994, 0.637], ["Ga", 0.6698, 0.3331, 0.6377], ["Ga", 0.8276, 0.6634, 0.6336], ["Ga", 0.83, 0.1581, 0.6345], ["N", 0.1661, 0.6629, 0.6208], ["N", 0.3291, 0.9963, 0.6225], ["N", 0.1674, 0.1631, 0.6242], ["N", 0.33, 0.4948, 0.6198], ["N", 0.4991, 0.831, 0.6206], ["N", 0.5025, 0.3305, 0.6216], ["N", 0.6639, 0.6657, 0.6194], ["N", 0.8294, 0.9926, 0.62], ["N", 0.6633, 0.1626, 0.6226], ["N", 0.8357, 0.4988, 0.6216], ["N", 0.9958, 0.8298, 0.6197], ["N", 0.997, 0.328, 0.6217], ["Ga", 0.1662, 0.6661, 0.5767], ["Ga", 0.333, 0.9999, 0.5779], ["Ga", 0.1674, 0.1662, 0.5783], ["Ga", 0.3328, 0.4992, 0.5762], ["Ga", 0.5007, 0.8338, 0.5768], ["Ga", 0.5005, 0.3321, 0.5774], ["Ga", 0.6667, 0.6676, 0.5761], ["Ga", 0.8327, 0.9987, 0.5765], ["Ga", 0.6659, 0.1661, 0.5778], ["Ga", 0.8334, 0.4995, 0.5773], ["Ga", 0.9993, 0.8331, 0.5764], ["Ga", 0.9997, 0.3326, 0.5772], ["N", 0.0, 0.5, 0.5626], ["N", 0.1667, 0.8333, 0.5626], ["N", 0.0, 0.0, 0.5626], ["N", 0.1667, 0.3333, 0.5626], ["N", 0.3333, 0.6667, 0.5626], ["N", 0.3333, 0.1667, 0.5626], ["N", 0.5, 0.5, 0.5626], ["N", 0.6667, 0.8333, 0.5626], ["N", 0.5, 0.0, 0.5626], ["N", 0.6667, 0.3333, 0.5626], ["N", 0.8333, 0.6667, 0.5626], ["N", 0.8333, 0.1667, 0.5626], ["Ga", 0.0, 0.5, 0.5182], ["Ga", 0.1667, 0.8333, 0.5182], ["Ga", 0.0, 0.0, 0.5182], ["Ga", 0.1667, 0.3333, 0.5182], ["Ga", 0.3333, 0.6667, 0.5182], ["Ga", 0.3333, 0.1667, 0.5182], ["Ga", 0.5, 0.5, 0.5182], ["Ga", 0.6667, 0.8333, 0.5182], ["Ga", 0.5, 0.0, 0.5182], ["Ga", 0.6667, 0.3333, 0.5182], ["Ga", 0.8333, 0.6667, 0.5182], ["Ga", 0.8333, 0.1667, 0.5182], ["N", 0.1667, 0.6667, 0.5037], ["N", 0.3333, 1.0, 0.5037], ["N", 0.1667, 0.1667, 0.5037], ["N", 0.3333, 0.5, 0.5037], ["N", 0.5, 0.8333, 0.5037], ["N", 0.5, 0.3333, 0.5037], ["N", 0.6667, 0.6667, 0.5037], ["N", 0.8333, 1.0, 0.5037], ["N", 0.6667, 0.1667, 0.5037], ["N", 0.8333, 0.5, 0.5037], ["N", 0.0, 0.8333, 0.5037], ["N", 1.0, 0.3333, 0.5037], ["Ga", 0.1667, 0.6667, 0.4594], ["Ga", 0.3333, 1.0, 0.4594], ["Ga", 0.1667, 0.1667, 0.4594], ["Ga", 0.3333, 0.5, 0.4594], ["Ga", 0.5, 0.8333, 0.4594], ["Ga", 0.5, 0.3333, 0.4594], ["Ga", 0.6667, 0.6667, 0.4594], ["Ga", 0.8333, 1.0, 0.4594], ["Ga", 0.6667, 0.1667, 0.4594], ["Ga", 0.8333, 0.5, 0.4594], ["Ga", 0.0, 0.8333, 0.4594], ["Ga", 1.0, 0.3333, 0.4594], ["N", 0.0, 0.5, 0.4449], ["N", 0.1667, 0.8333, 0.4449], ["N", 0.0, 0.0, 0.4449], ["N", 0.1667, 0.3333, 0.4449], ["N", 0.3333, 0.6667, 0.4449], ["N", 0.3333, 0.1667, 0.4449], ["N", 0.5, 0.5, 0.4449], ["N", 0.6667, 0.8333, 0.4449], ["N", 0.5, 0.0, 0.4449], ["N", 0.6667, 0.3333, 0.4449], ["N", 0.8333, 0.6667, 0.4449], ["N", 0.8333, 0.1667, 0.4449], ["Ga", 0.0, 0.5, 0.4005], ["Ga", 0.1667, 0.8333, 0.4005], ["Ga", 0.0, 0.0, 0.4005], ["Ga", 0.1667, 0.3333, 0.4005], ["Ga", 0.3333, 0.6667, 0.4005], ["Ga", 0.3333, 0.1667, 0.4005], ["Ga", 0.5, 0.5, 0.4005], ["Ga", 0.6667, 0.8333, 0.4005], ["Ga", 0.5, 0.0, 0.4005], ["Ga", 0.6667, 0.3333, 0.4005], ["Ga", 0.8333, 0.6667, 0.4005], ["Ga", 0.8333, 0.1667, 0.4005], ["N", 0.1667, 0.6667, 0.386], ["N", 0.3333, 1.0, 0.386], ["N", 0.1667, 0.1667, 0.386], ["N", 0.3333, 0.5, 0.386], ["N", 0.5, 0.8333, 0.386], ["N", 0.5, 0.3333, 0.386], ["N", 0.6667, 0.6667, 0.386], ["N", 0.8333, 1.0, 0.386], ["N", 0.6667, 0.1667, 0.386], ["N", 0.8333, 0.5, 0.386], ["N", 0.0, 0.8333, 0.386], ["N", 1.0, 0.3333, 0.386], ["H", 0.3333, 1.0, 0.3629], ["H", 0.1667, 0.1667, 0.3629], ["H", 0.3333, 0.5, 0.3629], ["H", 0.5, 0.8333, 0.3629], ["H", 0.6667, 0.6667, 0.3629], ["H", 0.6667, 0.1667, 0.3629], ["H", 0.8333, 0.5, 0.3629], ["H", 0.0, 0.8333, 0.3629], ["H", 1.0, 0.3333, 0.3629], ["Ga", 0.0034, 0.4997, 0.0013], ["Ga", 0.168, 0.834, 0.9989], ["Ga", 0.0021, 0.0027, 0.001], ["Ga", 0.17, 0.3387, 0.9991], ["Ga", 0.335, 0.6694, 0.0001], ["Ga", 0.3344, 0.1658, 0.9998], ["Ga", 0.4994, 0.503, 0.9996], ["Ga", 0.667, 0.8312, 0.0009], ["Ga", 0.502, 0.0023, 0.9986], ["Ga", 0.6704, 0.3349, 0.9979], ["Ga", 0.8344, 0.6671, 0.0009], ["Ga", 0.8327, 0.1673, 0.0006], ["N", 0.1679, 0.6678, 0.0145], ["N", 0.3343, 0.0008, 0.0149], ["N", 0.1699, 0.1712, 0.0143], ["N", 0.3346, 0.5022, 0.0149], ["N", 0.502, 0.8354, 0.014], ["N", 0.5026, 0.3358, 0.0124], ["N", 0.6665, 0.6652, 0.0153], ["N", 0.8331, 0.9993, 0.0152], ["N", 0.6666, 0.1693, 0.0144], ["N", 0.8356, 0.5007, 0.0144], ["N", 0.0009, 0.8345, 0.0141], ["N", 0.0022, 0.3321, 0.0148], ["Ga", 0.167, 0.6673, 0.0587], ["Ga", 0.3336, 0.0001, 0.0585], ["Ga", 0.1675, 0.1678, 0.0585], ["Ga", 0.3335, 0.5002, 0.0587], ["Ga", 0.5004, 0.834, 0.0584], ["Ga", 0.5008, 0.3337, 0.0578], ["Ga", 0.6665, 0.6664, 0.059], ["Ga", 0.8333, 0.9999, 0.059], ["Ga", 0.6662, 0.167, 0.0584], ["Ga", 0.8333, 0.4996, 0.0586], ["Ga", 0.0005, 0.8335, 0.0585], ["Ga", 0.0006, 0.3327, 0.0588], ["N", 0.0, 0.5, 0.0734], ["N", 0.1667, 0.8333, 0.0734], ["N", 0.0, 0.0, 0.0734], ["N", 0.1667, 0.3333, 0.0734], ["N", 0.3333, 0.6667, 0.0734], ["N", 0.3333, 0.1667, 0.0734], ["N", 0.5, 0.5, 0.0734], ["N", 0.6667, 0.8333, 0.0734], ["N", 0.5, 0.0, 0.0734], ["N", 0.6667, 0.3333, 0.0734], ["N", 0.8333, 0.6667, 0.0734], ["N", 0.8333, 0.1667, 0.0734], ["Ga", 0.0, 0.5, 0.1177], ["Ga", 0.1667, 0.8333, 0.1177], ["Ga", 0.0, 0.0, 0.1177], ["Ga", 0.1667, 0.3333, 0.1177], ["Ga", 0.3333, 0.6667, 0.1177], ["Ga", 0.3333, 0.1667, 0.1177], ["Ga", 0.5, 0.5, 0.1177], ["Ga", 0.6667, 0.8333, 0.1177], ["Ga", 0.5, 0.0, 0.1177], ["Ga", 0.6667, 0.3333, 0.1177], ["Ga", 0.8333, 0.6667, 0.1177], ["Ga", 0.8333, 0.1667, 0.1177], ["N", 0.1667, 0.6667, 0.1322], ["N", 0.3333, 1.0, 0.1322], ["N", 0.1667, 0.1667, 0.1322], ["N", 0.3333, 0.5, 0.1322], ["N", 0.5, 0.8333, 0.1322], ["N", 0.5, 0.3333, 0.1322], ["N", 0.6667, 0.6667, 0.1322], ["N", 0.8333, 1.0, 0.1322], ["N", 0.6667, 0.1667, 0.1322], ["N", 0.8333, 0.5, 0.1322], ["N", 0.0, 0.8333, 0.1322], ["N", 1.0, 0.3333, 0.1322], ["Ga", 0.1667, 0.6667, 0.1766], ["Ga", 0.3333, 1.0, 0.1766], ["Ga", 0.1667, 0.1667, 0.1766], ["Ga", 0.3333, 0.5, 0.1766], ["Ga", 0.5, 0.8333, 0.1766], ["Ga", 0.5, 0.3333, 0.1766], ["Ga", 0.6667, 0.6667, 0.1766], ["Ga", 0.8333, 1.0, 0.1766], ["Ga", 0.6667, 0.1667, 0.1766], ["Ga", 0.8333, 0.5, 0.1766], ["Ga", 0.0, 0.8333, 0.1766], ["Ga", 1.0, 0.3333, 0.1766], ["N", 0.0, 0.5, 0.1911], ["N", 0.1667, 0.8333, 0.1911], ["N", 0.0, 0.0, 0.1911], ["N", 0.1667, 0.3333, 0.1911], ["N", 0.3333, 0.6667, 0.1911], ["N", 0.3333, 0.1667, 0.1911], ["N", 0.5, 0.5, 0.1911], ["N", 0.6667, 0.8333, 0.1911], ["N", 0.5, 0.0, 0.1911], ["N", 0.6667, 0.3333, 0.1911], ["N", 0.8333, 0.6667, 0.1911], ["N", 0.8333, 0.1667, 0.1911], ["Ga", 0.0, 0.5, 0.2355], ["Ga", 0.1667, 0.8333, 0.2355], ["Ga", 0.0, 0.0, 0.2355], ["Ga", 0.1667, 0.3333, 0.2355], ["Ga", 0.3333, 0.6667, 0.2355], ["Ga", 0.3333, 0.1667, 0.2355], ["Ga", 0.5, 0.5, 0.2355], ["Ga", 0.6667, 0.8333, 0.2355], ["Ga", 0.5, 0.0, 0.2355], ["Ga", 0.6667, 0.3333, 0.2355], ["Ga", 0.8333, 0.6667, 0.2355], ["Ga", 0.8333, 0.1667, 0.2355], ["N", 0.1667, 0.6667, 0.25], ["N", 0.3333, 1.0, 0.25], ["N", 0.1667, 0.1667, 0.25], ["N", 0.3333, 0.5, 0.25], ["N", 0.5, 0.8333, 0.25], ["N", 0.5, 0.3333, 0.25], ["N", 0.6667, 0.6667, 0.25], ["N", 0.8333, 1.0, 0.25], ["N", 0.6667, 0.1667, 0.25], ["N", 0.8333, 0.5, 0.25], ["N", 0.0, 0.8333, 0.25], ["N", 1.0, 0.3333, 0.25], ["H", 0.3333, 1.0, 0.2731], ["H", 0.1667, 0.1667, 0.2731], ["H", 0.3333, 0.5, 0.2731], ["H", 0.5, 0.8333, 0.2731], ["H", 0.6667, 0.6667, 0.2731], ["H", 0.6667, 0.1667, 0.2731], ["H", 0.8333, 0.5, 0.2731], ["H", 0.0, 0.8333, 0.2731], ["H", 1.0, 0.3333, 0.2731], ["O", 0.8412, 0.1683, 0.7809], ["O", 0.797, 0.216, 0.8404], ["O", 0.5016, 0.6589, 0.7264], ["O", 0.1769, 0.0306, 0.9065], ["O", 0.9897, 0.0978, 0.731], ["O", 0.1163, 0.0171, 0.831], ["O", 0.819, 0.9853, 0.849], ["O", 0.0958, 0.7129, 0.7901], ["O", 0.0646, 0.4317, 0.7897], ["O", 0.4875, 0.0035, 0.9578], ["O", 0.1172, 0.806, 0.8519], ["Ta", 0.1206, 0.048, 0.7567], ["O", 0.0899, 0.7811, 0.6734], ["O", 0.6989, 0.3506, 0.956], ["O", 0.3448, 0.3438, 0.8022], ["Ta", 0.4007, 0.9891, 0.7908], ["Ta", 0.3295, 0.5313, 0.9296], ["O", 0.5494, 0.4495, 0.7283], ["Hf", 0.8912, 0.1702, 0.8768], ["O", 0.5986, 0.1, 0.7937], ["O", 0.8178, 0.1483, 0.9596], ["Hf", 0.7266, 0.0326, 0.8166], ["O", 0.3179, 0.2251, 0.7446], ["O", 0.5087, 0.524, 0.6731], ["Ta", 0.6248, 0.6223, 0.7044], ["Hf", 0.172, 0.1756, 0.9328], ["O", 0.3292, 0.3582, 0.9092], ["Hf", 0.0184, 0.285, 0.7555], ["O", 0.597, 0.6682, 0.8398], ["Hf", 0.6468, 0.8182, 0.8765], ["Ta", 0.8327, 0.9894, 0.7035], ["O", 0.5831, 0.4001, 0.8498], ["Hf", 0.2628, 0.0078, 0.8685], ["O", 0.6441, 0.8164, 0.6789], ["O", 0.7933, 0.6593, 0.6751], ["Hf", 0.678, 0.5369, 0.8192], ["O", 0.9997, 0.4705, 0.9598], ["Ta", 0.1893, 0.2168, 0.8266], ["Ta", 0.6742, 0.6471, 0.9338], ["O", 0.9062, 0.6171, 0.7234], ["Ta", 0.8604, 0.4235, 0.9323], ["O", 0.2429, 0.0038, 0.78], ["O", 0.005, 0.0318, 0.9594], ["Hf", 0.4806, 0.3313, 0.8881], ["O", 0.8004, 0.8011, 0.7205], ["O", 0.3322, 0.6514, 0.9587], ["Hf", 0.4739, 0.8214, 0.7053], ["Hf", 0.4716, 0.2308, 0.719], ["O", 0.3796, 0.812, 0.7864], ["O", 0.331, 0.6574, 0.6755], ["Hf", 0.1195, 0.6613, 0.8858], ["O", 0.0345, 0.5331, 0.8505], ["O", 0.4441, 0.1407, 0.8954], ["O", 0.5055, 0.6632, 0.9059], ["O", 0.5016, 0.5358, 0.9573], ["O", 0.7873, 0.4513, 0.8031], ["O", 0.0683, 0.2627, 0.8456], ["Hf", 0.3306, 0.9857, 0.9351], ["O", 0.5473, 0.8632, 0.8364], ["O", 0.9819, 0.8982, 0.7789], ["O", 0.7083, 0.3507, 0.6784], ["O", 0.0208, 0.4909, 0.6786], ["O", 0.8369, 0.1106, 0.6744], ["O", 0.1788, 0.3712, 0.6772], ["O", 0.0493, 0.4844, 0.7353], ["Hf", 0.9178, 0.4023, 0.8208], ["O", 0.95, 0.9454, 0.6763], ["O", 0.464, 0.0582, 0.7433], ["O", 0.8083, 0.6498, 0.9592], ["O", 0.6652, 0.869, 0.7853], ["Hf", 0.3992, 0.4407, 0.7615], ["O", 0.2277, 0.4176, 0.7367], ["O", 0.9467, 0.5915, 0.9091], ["O", 0.3783, 0.0113, 0.8308], ["Hf", 0.8252, 0.0034, 0.9377], ["Hf", 0.1976, 0.6265, 0.7699], ["O", 0.3091, 0.2206, 0.8577], ["O", 0.1776, 0.8414, 0.9581], ["O", 0.6426, 0.4951, 0.9093], ["O", 0.5799, 0.5833, 0.7853], ["O", 0.2837, 0.7023, 0.7281], ["Ta", 0.0387, 0.8223, 0.8135], ["O", 0.862, 0.2443, 0.725], ["O", 0.0994, 0.1836, 0.7832], ["O", 0.7797, 0.8015, 0.9048], ["Ta", 0.1874, 0.5134, 0.7012], ["O", 0.1098, 0.9393, 0.7228], ["O", 0.8602, 0.712, 0.8261], ["Ta", 0.5237, 0.7213, 0.8054], ["O", 0.689, 0.8232, 0.9589], ["O", 0.6749, 0.3056, 0.7374], ["Hf", 0.8506, 0.4206, 0.7109], ["O", 0.3873, 0.184, 0.6794], ["O", 0.3166, 0.1501, 0.9575], ["Hf", 0.6798, 0.1343, 0.7503], ["O", 0.2008, 0.3579, 0.9566], ["O", 0.2122, 0.555, 0.9022], ["O", 0.8612, 0.3051, 0.9023], ["O", 0.7153, 0.0044, 0.8987], ["O", 0.6625, 0.9683, 0.7259], ["O", 0.3504, 0.5815, 0.785], ["Ta", 0.9655, 0.7819, 0.7014], ["O", 0.4756, 0.9563, 0.6774], ["O", 0.9967, 0.1379, 0.9084], ["O", 0.2818, 0.8597, 0.896]]}, "structure_after_r2scan": {"lattice_angstrom": [[9.567, 5.524, 0.0], [-9.567, 5.524, 0.0], [0.0, 0.0, 44.117]], "sites_fractional": [["Ga", 0.0006, 0.4991, 0.6358], ["Ga", 0.16, 0.8292, 0.6351], ["Ga", 0.9944, 0.9949, 0.6356], ["Ga", 0.1659, 0.3341, 0.6368], ["Ga", 0.3338, 0.6652, 0.6332], ["Ga", 0.3388, 0.1683, 0.6398], ["Ga", 0.4986, 0.4996, 0.6331], ["Ga", 0.6626, 0.8302, 0.6358], ["Ga", 0.4953, 0.9968, 0.6374], ["Ga", 0.6696, 0.335, 0.6378], ["Ga", 0.8269, 0.665, 0.6339], ["Ga", 0.8302, 0.1605, 0.635], ["N", 0.1659, 0.6651, 0.6211], ["N", 0.3289, 0.9984, 0.6228], ["N", 0.1672, 0.1654, 0.6246], ["N", 0.33, 0.4967, 0.6202], ["N", 0.499, 0.8331, 0.6209], ["N", 0.5022, 0.3325, 0.622], ["N", 0.6633, 0.6674, 0.6196], ["N", 0.8296, 0.9947, 0.6204], ["N", 0.6637, 0.1646, 0.6227], ["N", 0.8355, 0.501, 0.6217], ["N", 0.9955, 0.8314, 0.6201], ["N", 0.9972, 0.3301, 0.6219], ["Ga", 0.1662, 0.6665, 0.5769], ["Ga", 0.333, 0.0003, 0.5781], ["Ga", 0.1675, 0.1667, 0.5785], ["Ga", 0.3327, 0.4993, 0.5765], ["Ga", 0.5006, 0.8341, 0.577], ["Ga", 0.5004, 0.3325, 0.5776], ["Ga", 0.6666, 0.6676, 0.5762], ["Ga", 0.8327, 0.9988, 0.5767], ["Ga", 0.6659, 0.1664, 0.5779], ["Ga", 0.8335, 0.4999, 0.5773], ["Ga", 0.9993, 0.8333, 0.5766], ["Ga", 0.9998, 0.3329, 0.5774], ["N", 0.0, 0.5, 0.5626], ["N", 0.1667, 0.8333, 0.5626], ["N", 0.0, 0.0, 0.5626], ["N", 0.1667, 0.3333, 0.5626], ["N", 0.3333, 0.6667, 0.5626], ["N", 0.3333, 0.1667, 0.5626], ["N", 0.5, 0.5, 0.5626], ["N", 0.6667, 0.8333, 0.5626], ["N", 0.5, 0.0, 0.5626], ["N", 0.6667, 0.3333, 0.5626], ["N", 0.8333, 0.6667, 0.5626], ["N", 0.8333, 0.1667, 0.5626], ["Ga", 0.0, 0.5, 0.5182], ["Ga", 0.1667, 0.8333, 0.5182], ["Ga", 0.0, 0.0, 0.5182], ["Ga", 0.1667, 0.3333, 0.5182], ["Ga", 0.3333, 0.6667, 0.5182], ["Ga", 0.3333, 0.1667, 0.5182], ["Ga", 0.5, 0.5, 0.5182], ["Ga", 0.6667, 0.8333, 0.5182], ["Ga", 0.5, 0.0, 0.5182], ["Ga", 0.6667, 0.3333, 0.5182], ["Ga", 0.8333, 0.6667, 0.5182], ["Ga", 0.8333, 0.1667, 0.5182], ["N", 0.1667, 0.6667, 0.5037], ["N", 0.3333, 1.0, 0.5037], ["N", 0.1667, 0.1667, 0.5037], ["N", 0.3333, 0.5, 0.5037], ["N", 0.5, 0.8333, 0.5037], ["N", 0.5, 0.3333, 0.5037], ["N", 0.6667, 0.6667, 0.5037], ["N", 0.8333, 1.0, 0.5037], ["N", 0.6667, 0.1667, 0.5037], ["N", 0.8333, 0.5, 0.5037], ["N", 0.0, 0.8333, 0.5037], ["N", 1.0, 0.3333, 0.5037], ["Ga", 0.1667, 0.6667, 0.4594], ["Ga", 0.3333, 1.0, 0.4594], ["Ga", 0.1667, 0.1667, 0.4594], ["Ga", 0.3333, 0.5, 0.4594], ["Ga", 0.5, 0.8333, 0.4594], ["Ga", 0.5, 0.3333, 0.4594], ["Ga", 0.6667, 0.6667, 0.4594], ["Ga", 0.8333, 1.0, 0.4594], ["Ga", 0.6667, 0.1667, 0.4594], ["Ga", 0.8333, 0.5, 0.4594], ["Ga", 0.0, 0.8333, 0.4594], ["Ga", 1.0, 0.3333, 0.4594], ["N", 0.0, 0.5, 0.4449], ["N", 0.1667, 0.8333, 0.4449], ["N", 0.0, 0.0, 0.4449], ["N", 0.1667, 0.3333, 0.4449], ["N", 0.3333, 0.6667, 0.4449], ["N", 0.3333, 0.1667, 0.4449], ["N", 0.5, 0.5, 0.4449], ["N", 0.6667, 0.8333, 0.4449], ["N", 0.5, 0.0, 0.4449], ["N", 0.6667, 0.3333, 0.4449], ["N", 0.8333, 0.6667, 0.4449], ["N", 0.8333, 0.1667, 0.4449], ["Ga", 0.0, 0.5, 0.4005], ["Ga", 0.1667, 0.8333, 0.4005], ["Ga", 0.0, 0.0, 0.4005], ["Ga", 0.1667, 0.3333, 0.4005], ["Ga", 0.3333, 0.6667, 0.4005], ["Ga", 0.3333, 0.1667, 0.4005], ["Ga", 0.5, 0.5, 0.4005], ["Ga", 0.6667, 0.8333, 0.4005], ["Ga", 0.5, 0.0, 0.4005], ["Ga", 0.6667, 0.3333, 0.4005], ["Ga", 0.8333, 0.6667, 0.4005], ["Ga", 0.8333, 0.1667, 0.4005], ["N", 0.1667, 0.6667, 0.386], ["N", 0.3333, 1.0, 0.386], ["N", 0.1667, 0.1667, 0.386], ["N", 0.3333, 0.5, 0.386], ["N", 0.5, 0.8333, 0.386], ["N", 0.5, 0.3333, 0.386], ["N", 0.6667, 0.6667, 0.386], ["N", 0.8333, 1.0, 0.386], ["N", 0.6667, 0.1667, 0.386], ["N", 0.8333, 0.5, 0.386], ["N", 0.0, 0.8333, 0.386], ["N", 1.0, 0.3333, 0.386], ["H", 0.3333, 1.0, 0.3629], ["H", 0.1667, 0.1667, 0.3629], ["H", 0.3333, 0.5, 0.3629], ["H", 0.5, 0.8333, 0.3629], ["H", 0.6667, 0.6667, 0.3629], ["H", 0.6667, 0.1667, 0.3629], ["H", 0.8333, 0.5, 0.3629], ["H", 0.0, 0.8333, 0.3629], ["H", 1.0, 0.3333, 0.3629], ["Ga", 0.0005, 0.501, 0.0001], ["Ga", 0.1689, 0.8356, 0.999], ["Ga", 0.0037, 0.005, 0.0012], ["Ga", 0.1714, 0.3412, 0.9992], ["Ga", 0.3361, 0.6709, 0.0005], ["Ga", 0.3347, 0.1671, 0.0001], ["Ga", 0.501, 0.5042, 0.9999], ["Ga", 0.6699, 0.8329, 0.0015], ["Ga", 0.5026, 0.0037, 0.9989], ["Ga", 0.6694, 0.335, 0.999], ["Ga", 0.8349, 0.6665, 0.001], ["Ga", 0.8319, 0.1671, 0.0012], ["N", 0.1676, 0.6679, 0.0141], ["N", 0.3348, 0.0021, 0.015], ["N", 0.1706, 0.1735, 0.0144], ["N", 0.3363, 0.504, 0.015], ["N", 0.504, 0.8368, 0.014], ["N", 0.5019, 0.3366, 0.013], ["N", 0.6681, 0.6659, 0.0154], ["N", 0.8352, 0.0004, 0.0156], ["N", 0.6667, 0.1694, 0.0149], ["N", 0.835, 0.5011, 0.0151], ["N", 0.0011, 0.8354, 0.0139], ["N", 0.0025, 0.3348, 0.0139], ["Ga", 0.1666, 0.667, 0.0584], ["Ga", 0.3337, 0.0002, 0.0586], ["Ga", 0.1676, 0.1681, 0.0586], ["Ga", 0.3337, 0.5003, 0.0589], ["Ga", 0.5006, 0.8344, 0.0585], ["Ga", 0.5005, 0.3338, 0.058], ["Ga", 0.6668, 0.6663, 0.0592], ["Ga", 0.8336, 0.0, 0.0592], ["Ga", 0.666, 0.1669, 0.0586], ["Ga", 0.8333, 0.4997, 0.0588], ["Ga", 0.0004, 0.8336, 0.0585], ["Ga", 0.0007, 0.3336, 0.0585], ["N", 0.0, 0.5, 0.0734], ["N", 0.1667, 0.8333, 0.0734], ["N", 0.0, 0.0, 0.0734], ["N", 0.1667, 0.3333, 0.0734], ["N", 0.3333, 0.6667, 0.0734], ["N", 0.3333, 0.1667, 0.0734], ["N", 0.5, 0.5, 0.0734], ["N", 0.6667, 0.8333, 0.0734], ["N", 0.5, 0.0, 0.0734], ["N", 0.6667, 0.3333, 0.0734], ["N", 0.8333, 0.6667, 0.0734], ["N", 0.8333, 0.1667, 0.0734], ["Ga", 0.0, 0.5, 0.1177], ["Ga", 0.1667, 0.8333, 0.1177], ["Ga", 0.0, 0.0, 0.1177], ["Ga", 0.1667, 0.3333, 0.1177], ["Ga", 0.3333, 0.6667, 0.1177], ["Ga", 0.3333, 0.1667, 0.1177], ["Ga", 0.5, 0.5, 0.1177], ["Ga", 0.6667, 0.8333, 0.1177], ["Ga", 0.5, 0.0, 0.1177], ["Ga", 0.6667, 0.3333, 0.1177], ["Ga", 0.8333, 0.6667, 0.1177], ["Ga", 0.8333, 0.1667, 0.1177], ["N", 0.1667, 0.6667, 0.1322], ["N", 0.3333, 1.0, 0.1322], ["N", 0.1667, 0.1667, 0.1322], ["N", 0.3333, 0.5, 0.1322], ["N", 0.5, 0.8333, 0.1322], ["N", 0.5, 0.3333, 0.1322], ["N", 0.6667, 0.6667, 0.1322], ["N", 0.8333, 1.0, 0.1322], ["N", 0.6667, 0.1667, 0.1322], ["N", 0.8333, 0.5, 0.1322], ["N", 0.0, 0.8333, 0.1322], ["N", 1.0, 0.3333, 0.1322], ["Ga", 0.1667, 0.6667, 0.1766], ["Ga", 0.3333, 1.0, 0.1766], ["Ga", 0.1667, 0.1667, 0.1766], ["Ga", 0.3333, 0.5, 0.1766], ["Ga", 0.5, 0.8333, 0.1766], ["Ga", 0.5, 0.3333, 0.1766], ["Ga", 0.6667, 0.6667, 0.1766], ["Ga", 0.8333, 1.0, 0.1766], ["Ga", 0.6667, 0.1667, 0.1766], ["Ga", 0.8333, 0.5, 0.1766], ["Ga", 0.0, 0.8333, 0.1766], ["Ga", 1.0, 0.3333, 0.1766], ["N", 0.0, 0.5, 0.1911], ["N", 0.1667, 0.8333, 0.1911], ["N", 0.0, 0.0, 0.1911], ["N", 0.1667, 0.3333, 0.1911], ["N", 0.3333, 0.6667, 0.1911], ["N", 0.3333, 0.1667, 0.1911], ["N", 0.5, 0.5, 0.1911], ["N", 0.6667, 0.8333, 0.1911], ["N", 0.5, 0.0, 0.1911], ["N", 0.6667, 0.3333, 0.1911], ["N", 0.8333, 0.6667, 0.1911], ["N", 0.8333, 0.1667, 0.1911], ["Ga", 0.0, 0.5, 0.2355], ["Ga", 0.1667, 0.8333, 0.2355], ["Ga", 0.0, 0.0, 0.2355], ["Ga", 0.1667, 0.3333, 0.2355], ["Ga", 0.3333, 0.6667, 0.2355], ["Ga", 0.3333, 0.1667, 0.2355], ["Ga", 0.5, 0.5, 0.2355], ["Ga", 0.6667, 0.8333, 0.2355], ["Ga", 0.5, 0.0, 0.2355], ["Ga", 0.6667, 0.3333, 0.2355], ["Ga", 0.8333, 0.6667, 0.2355], ["Ga", 0.8333, 0.1667, 0.2355], ["N", 0.1667, 0.6667, 0.25], ["N", 0.3333, 1.0, 0.25], ["N", 0.1667, 0.1667, 0.25], ["N", 0.3333, 0.5, 0.25], ["N", 0.5, 0.8333, 0.25], ["N", 0.5, 0.3333, 0.25], ["N", 0.6667, 0.6667, 0.25], ["N", 0.8333, 1.0, 0.25], ["N", 0.6667, 0.1667, 0.25], ["N", 0.8333, 0.5, 0.25], ["N", 0.0, 0.8333, 0.25], ["N", 1.0, 0.3333, 0.25], ["H", 0.3333, 1.0, 0.2731], ["H", 0.1667, 0.1667, 0.2731], ["H", 0.3333, 0.5, 0.2731], ["H", 0.5, 0.8333, 0.2731], ["H", 0.6667, 0.6667, 0.2731], ["H", 0.6667, 0.1667, 0.2731], ["H", 0.8333, 0.5, 0.2731], ["H", 0.0, 0.8333, 0.2731], ["H", 1.0, 0.3333, 0.2731], ["O", 0.8441, 0.1872, 0.7826], ["O", 0.7936, 0.2247, 0.8419], ["O", 0.5049, 0.6683, 0.7267], ["O", 0.1781, 0.0414, 0.9057], ["O", 0.9836, 0.1018, 0.7321], ["O", 0.1164, 0.0266, 0.8324], ["O", 0.82, 0.9964, 0.8505], ["O", 0.0879, 0.7154, 0.7893], ["O", 0.0709, 0.4423, 0.7897], ["O", 0.4848, 0.0046, 0.9582], ["O", 0.1323, 0.817, 0.8496], ["Ta", 0.1158, 0.0547, 0.7578], ["O", 0.0945, 0.789, 0.6744], ["O", 0.6891, 0.3476, 0.9577], ["O", 0.3412, 0.3552, 0.8034], ["Ta", 0.3998, 0.9996, 0.7913], ["Ta", 0.3341, 0.5385, 0.9294], ["O", 0.546, 0.4553, 0.7292], ["Hf", 0.8831, 0.1875, 0.88], ["O", 0.599, 0.1027, 0.7939], ["O", 0.8101, 0.1344, 0.961], ["Hf", 0.7296, 0.0442, 0.8178], ["O", 0.3155, 0.2292, 0.7467], ["O", 0.5079, 0.5283, 0.6738], ["Ta", 0.6249, 0.6274, 0.7049], ["Hf", 0.1753, 0.1846, 0.9325], ["O", 0.3392, 0.3681, 0.9105], ["Hf", 0.0192, 0.2938, 0.7559], ["O", 0.6044, 0.681, 0.84], ["Hf", 0.6559, 0.8293, 0.8762], ["Ta", 0.8301, 0.9932, 0.7037], ["O", 0.5918, 0.4184, 0.8508], ["Hf", 0.2656, 0.0184, 0.8681], ["O", 0.6459, 0.8236, 0.6791], ["O", 0.7934, 0.6656, 0.6753], ["Hf", 0.6843, 0.5483, 0.819], ["O", 0.9789, 0.4869, 0.9586], ["Ta", 0.1867, 0.2257, 0.8282], ["Ta", 0.6783, 0.6515, 0.9338], ["O", 0.903, 0.6231, 0.7238], ["Ta", 0.8402, 0.4513, 0.9312], ["O", 0.232, 0.0019, 0.7818], ["O", 0.0118, 0.0389, 0.9596], ["Hf", 0.487, 0.3402, 0.8882], ["O", 0.7999, 0.807, 0.721], ["O", 0.3396, 0.6572, 0.9591], ["Hf", 0.4745, 0.8277, 0.7054], ["Hf", 0.4675, 0.2377, 0.7198], ["O", 0.3725, 0.8195, 0.7901], ["O", 0.3318, 0.6633, 0.6758], ["Hf", 0.1246, 0.6708, 0.8843], ["O", 0.0308, 0.535, 0.8501], ["O", 0.4477, 0.1509, 0.8955], ["O", 0.5157, 0.6654, 0.9066], ["O", 0.5088, 0.5405, 0.9576], ["O", 0.7877, 0.4569, 0.803], ["O", 0.0643, 0.2705, 0.8471], ["Hf", 0.3314, 0.9918, 0.9352], ["O", 0.5498, 0.8726, 0.8377], ["O", 0.9754, 0.9082, 0.7803], ["O", 0.7075, 0.3567, 0.6785], ["O", 0.0201, 0.4972, 0.6788], ["O", 0.8372, 0.1183, 0.6752], ["O", 0.1765, 0.3757, 0.678], ["O", 0.0503, 0.4944, 0.7353], ["Hf", 0.9179, 0.4055, 0.8199], ["O", 0.9511, 0.9514, 0.6769], ["O", 0.4609, 0.0681, 0.7452], ["O", 0.8114, 0.6426, 0.9587], ["O", 0.6686, 0.8806, 0.7863], ["Hf", 0.3976, 0.4493, 0.7629], ["O", 0.228, 0.4263, 0.7373], ["O", 0.9593, 0.6193, 0.9071], ["O", 0.3907, 0.0431, 0.8307], ["Hf", 0.8317, 0.0044, 0.9376], ["Hf", 0.1978, 0.6359, 0.7702], ["O", 0.3116, 0.236, 0.8587], ["O", 0.1789, 0.849, 0.9583], ["O", 0.6626, 0.4927, 0.9116], ["O", 0.5799, 0.5916, 0.786], ["O", 0.2872, 0.7113, 0.7286], ["Ta", 0.0416, 0.8314, 0.8131], ["O", 0.8614, 0.2541, 0.7262], ["O", 0.097, 0.1916, 0.7841], ["O", 0.7845, 0.8076, 0.9051], ["Ta", 0.1867, 0.5199, 0.7014], ["O", 0.1048, 0.9425, 0.7244], ["O", 0.8663, 0.7193, 0.8279], ["Ta", 0.5267, 0.7326, 0.806], ["O", 0.7019, 0.8218, 0.9599], ["O", 0.672, 0.3122, 0.7374], ["Hf", 0.8492, 0.4272, 0.711], ["O", 0.3818, 0.1884, 0.6804], ["O", 0.3163, 0.1552, 0.9579], ["Hf", 0.6796, 0.1435, 0.7509], ["O", 0.2042, 0.3668, 0.9567], ["O", 0.2209, 0.5673, 0.9022], ["O", 0.8499, 0.3243, 0.9041], ["O", 0.7173, 0.0122, 0.9001], ["O", 0.6619, 0.9766, 0.7266], ["O", 0.354, 0.5947, 0.7851], ["Ta", 0.9665, 0.7887, 0.7015], ["O", 0.4777, 0.9649, 0.678], ["O", 0.9984, 0.1559, 0.9096], ["O", 0.2836, 0.871, 0.8956]]}, "definitions": "The barrier for holes is the channel's valence edge less the insulator's, and that for electrons is the insulator's conduction edge less the channel's. By our own rule, the glass's valence edge passes over one filled level for every 20 anions, which in oxides usually puts it 0.2 to 0.7 eV under the highest, and with nitrogen can put it further. Its conduction edge passes over up to as many empty levels that are spread over fewer than ten atoms.", "run_times": ["r²SCAN and HSE06 on the channel's crystal (4 atoms): 11 s on 16 vCPUs (Intel Xeon).", "melt, quench and vibrations of the glass with PET-MAD, 6 runs (96 atoms): 2,324 to 2,488 s each on 4 vCPUs (AMD EPYC).", "r²SCAN relaxation of the glass in the DFT code, 6 runs (96 atoms): 133 to 468 s each on 16 vCPUs (AMD EPYC, Intel Xeon).", "levels of the glass in the DFT code, once with HSE06 and twice with dielectric-dependent PBE0, 6 runs (96 atoms): 323 to 641 s each on 16 vCPUs (AMD EPYC, Intel Xeon).", "melt and quench of the insulator on the channel with PET-MAD, 10 runs (273 atoms): 571 to 1,569 s each on 16 vCPUs (AMD EPYC, Intel Xeon).", "r²SCAN relaxation of the stack in the DFT code, 10 runs (363 atoms): 396 to 597 s each on 16 vCPUs (AMD EPYC, Intel Xeon)."]}